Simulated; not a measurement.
{"formula": "BaO", "space_group": "Fm-3m", "property": "point defect", "of": {"defect": "interstitial O"}, "method": {"name": "DD-RSH-CAM supercell at one k-point, with the atoms held where r²SCAN left them after a search in PBEsol, and corrected for its size", "program": "VASP 6.6.1, with our DFT code for the band gap and the permittivities, and pydefect 0.10.1 for the correction", "known_error": "This sort of defect wasn't checked systematically, but donors' levels deeper than 0.1 eV were 0.4 eV from measured ones on average, and anion vacancies' 0.2 eV."}, "notes": ["Charges from 0 to −2 were calculated, in a supercell of 54 atoms whose images lie 11.8 Å apart. There, at one mean-value k-point, away from Γ, VASP relaxed seven defect structures with PBEsol, and then, with r²SCAN, the best at each charge that the defect held. A relaxation stops, often at its first step in the second functional, once it is predicted to gain under 4 meV more in the first or 8 meV in the second, and that gain is counted. One that runs out of steps may have up to 50 meV left. The size correction (after Kumagai and Oba) uses a static permittivity of 59.", "Only the nearest neighbours are listed, so longer bonds may be left out.", "In our tests on nine oxides of Zn, Cd or main-group metals, DD-RSH-CAM's gap was always wider than the measured one, by 0.7 eV on average. So this gap may be too wide, and levels may lie nearer one edge or both than is given.", "The remaining notes are on the crystal's structure and ground state.", "The gap in r²SCAN is typically 20 to 30% too narrow, by our tests."], "caution": "Some of these results are doubtful; see the notes after them.", "values": {"host_band_gap_eV": 4.58, "stable_charges": [0, -2], "further_charges_may_be_stable": true, "transition_levels": [{"charges": "0/-2", "above_valence_band_eV": 3.19, "below_conduction_band_eV": 1.39}]}, "structure": {"cell": {"a": 5.544}, "sites": [["Ba", "4a", 0, 0, 0], ["O", "4b", 0.5, 0.5, 0.5]], "relaxed_in": "r²SCAN", "starting_structure": "a measured one from the Crystallography Open Database"}, "ground_state": {"method": "r²SCAN", "program": "our DFT code", "energy_above_hull_meV_per_atom": 0, "magnetic_order": "none"}, "notes_on_the_results": {"notes": ["VASP then ran DD-RSH-CAM on three of the defect's structures and on the perfect cell, with the atoms held. Those are the states that were stable in r²SCAN or might become so, and the hybrid hasn't tested any other charge. The valence-band top is the perfect cell's highest level, moved by r²SCAN's step from its k-point to the true top, and the gap of 4.6 eV is DD-RSH-CAM's by our DFT code. DD-RSH-CAM's share of exact exchange falls from 100% at short range to 26% at long range, which is the inverse of the crystal's electronic permittivity, and is half way between at 0.4 Å.", "As the Fermi level rises through the gap, the defect's charge goes from 0 to −2. (0/−2) lies 3.19 eV above the valence-band top and 1.39 eV below the conduction-band bottom. It takes more than one electron at once (negative U), and there the charge −1 lies 0.59 eV higher. No positive state was found to be stable in the gap.", "Counting from the valence-band top, the study from r²SCAN's energies, in HSE06's gap of 3.3 eV, has (0/−2) at 2.20 eV. That puts (0/−2) 1.12 eV below HSE06's conduction-band bottom.", "At a charge of −2, it has 4 Ba at 2.40 Å and 4 O at 2.84 Å. At a charge of 0, it has 1 O at 1.46 Å, and one O atom has moved 0.7 Å away from it.", "At a charge of 0, DD-RSH-CAM leaves a force of 1.7 eV/Å, net of any in the perfect cell, on an atom, so that state might gain up to some tenths of an eV by relaxing.", "No run was made at a positive charge, since the search stops where PBEsol shows no level of the defect's own for more holes, so such a state isn't ruled out."]}, "run_times": {"this_property": ["Our DFT code, r²SCAN DFPT permittivity and Born charges with their ground state (2 atoms, 7×7×7 k-mesh, further k-points of its own for the field's response): 6 s on 4 vCPUs (AMD EPYC).", "Our DFT code, RPA@r²SCAN dielectric matrix at one q-point with its ground state (2 atoms, 2×2×2 k-mesh, 382 empty bands, 150 eV screening cutoff): 2 s on 4 vCPUs (AMD EPYC).", "Our DFT code, DD-RSH-CAM single point (2 atoms, 6×6×6 k-mesh): 7 s on 16 vCPUs (AMD EPYC).", "Our DFT code, r²SCAN single point (2 atoms, 6×6×6 k-mesh): 3 s on 4 vCPUs (Intel Xeon).", "Our DFT code, HSE06 single point (2 atoms, 6×6×6 k-mesh): 3 s on 16 vCPUs (AMD EPYC).", "Our DFT code, r²SCAN single point with band energies (2 atoms, 432 k-points, bands at 4 k-points): 3 s on 4 vCPUs (Intel Xeon).", "Our DFT code, r²SCAN DFPT Γ-point phonons, permittivity and Born charges with their ground state (2 atoms, 7×7×7 k-mesh, further k-points of its own for the field's response): 7 s on 4 vCPUs (Intel Xeon).", "pydefect, finite-size charge corrections, 7 runs: 1 to 4 s each on 4 vCPUs (AMD EPYC), summing to 16 s.", "Its runs, timed or not, include those on the perfect crystal, and the semilocal search for the defect's structures."]}}